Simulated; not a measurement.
{"formula": "XeF4", "space_group": "P2_1/c", "property": "orbital make-up of the electronic states", "method": {"name": "r²SCAN+rVV10, with Löwdin's projections of the states", "program": "our DFT code", "known_error": "In our tests on 61 crystals, our DFT code and VASP agreed within 0.05 eV on a centre and 1 point on a share nine times in ten, but another choice of orbitals often changes a share by 10 to 60% of itself, and typically moves a centre by 0.1 eV, or by 0.3 for an early metal's d and 0.7 for a metal's p."}, "notes": ["Our DFT code projects the states on free atoms' orbitals, made orthogonal by Löwdin's method, and our own script averages over energy, so counts and shares are approximate.", "A shell's centre is the mean energy of the middle 80% of its filled states, over all its element's atoms, and its marks are the means around their 10% and 90% points. Its count includes its share of the bonds, so a formally empty shell has one too.", "What a shell has below the lowest energy that is counted, as in the 2s bands of N, O and F, is left out, so its count can be short.", "Energies are from the valence-band top, and states are counted down to −12 eV. A shell may have gaps between its marks, so its centre is a mean and needn't be a level. Weight in a distant band can pull a mark far out, and the centre too.", "The shares of the highest filled and the lowest empty state are means over any states that are degenerate with them. Those within 0.3 eV can differ, since a flatter band nearby can outweigh that state.", "The rest of the states lies in shells that aren't named, such as most elements' outer s, or in no orbital, as between the atoms.", "These states are calculated without spin–orbit coupling, which would split Xe 5p.", "The remaining notes are on the crystal's structure and ground state.", "In a crystal of molecules, the gap in r²SCAN+rVV10 was typically 35 to 45% narrower than by G₀W₀ in our tests.", "With spin–orbit coupling a gap in r²SCAN+rVV10 is usually too narrow, so it needn't be nearer the real one than the gap without."], "values": {"filled_shells": {"Xe 5p": {"electrons_per_atom": 3.3, "centre_eV": -4.74, "lower_mark_eV": -7.0, "upper_mark_eV": -0.3}, "F 2p": {"electrons_per_atom": 5.5, "centre_eV": -2.89, "lower_mark_eV": -5.9, "upper_mark_eV": -1.4}}, "shares_within_0.3_eV_of_the_valence_band_top_percent": {"F 2p": 55, "Xe 5p": 44, "the rest": 1}, "shares_within_0.3_eV_of_the_conduction_band_bottom_percent": {"Xe 5p": 56, "F 2p": 38, "the rest": 6}, "shares_of_the_highest_filled_state_percent": {"F 2p": 55, "Xe 5p": 44, "the rest": 1}, "shares_of_the_lowest_empty_state_percent": {"Xe 5p": 56, "F 2p": 37, "the rest": 6}}, "structure": {"cell": {"a": 4.736, "b": 5.717, "c": 6.767, "beta": 121.34}, "sites": [["Xe", "2a", 0, 0, 0], ["F", "4e", 0.0575, 0.0217, 0.3087], ["F", "4e", 0.4246, 0.6646, 0.6361]], "relaxed_in": "r²SCAN+rVV10", "starting_structure": "a calculated one from the Materials Project"}, "ground_state": {"method": "r²SCAN+rVV10", "program": "our DFT code", "energy_above_hull_meV_per_atom": 0, "magnetic_order": "none"}, "run_times": {"this_property": ["Our DFT code, r²SCAN+rVV10 single point with density of states (10 atoms, 150 k-points, 1,200-point k-mesh for the density of states): 19 s on 16 vCPUs (AMD EPYC)."]}}